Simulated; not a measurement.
{"title": "The resistivity that RhAl's own point defects add", "method": "Plane-wave PAW DFT, at 570 eV with a Fermi–Dirac smearing of 0.1 eV. In a small cell of 64 sites, r²SCAN relaxed each defect from one or more shaken starts with no symmetry, and the lowest end was searched for lower electronic and magnetic states in each functional but LAK, which is run without spin, and only where r²SCAN finds no moment. A moment that gains under 0.01 eV is dropped. That form, and up to two within 0.2 eV of it, were then relaxed with their symmetry held in a large cell of 216 sites at the crystal's own lattice, which chose between them. The resistivity is that of a lone defect in the infinite metal, to all orders in the large cell's self-consistent potential (on 4×4×4 k-points), and is averaged over its equivalent sites and orientations. One at.% is one defect for each 100 of the crystal's atoms. PBEsol, RPBE and LAK take the same structure, scaled to their own volume of the crystal. It's the cold, dilute limit, with no phonons, clusters or Kondo effect, and with no spin–orbit coupling unless that is named.", "our tests": "In our r²SCAN tests on about ten symmetric defects in six good metals, a denser mesh or a smearing of 0.04 eV changed the resistivity by at most 2%, and a cell of half the size by at most 4% (or 5% for one very weak scatterer). On 28 impurities' places, about twice as many fresh starts of the same kinds found nothing lower by more than about 0.01 eV, but other kinds of start often did. The functionals' spread is no bound on the error.", "lab check": "This method passed its lab check on elemental metals. The main method differed from the measured residual resistivities of 67 solutes and vacancies, in 12 elemental metals, by 30% on average, where our limit for passing is 35%. The 6 vacancies were off by a factor of 1.6 on average (5 too high), and the 12 solutes in cobalt by a factor of 1.6 on average (11 too low). The worst was a magnetic solute, too low by a factor of 4.9 in r²SCAN, but within a quarter in three other functionals. The main method differed from 6 less certain values, among them Ru's only two, by a factor of 2.3 on average. We found no measurement for Rh, Ir or a compound.", "host": {"formula": "RhAl", "structure": "CsCl type", "space group": "Pm-3m (221)", "a, b and c in r²SCAN, Å": [2.979, 2.979, 2.979]}, "defects": [{"defect": "Rh begun between the sites, with a host atom displaced", "the added resistivity in the dilute limit, in µΩ·cm per at.%, as a mean over directions": {"r²SCAN": 46.3, "PBEsol": 44.8, "RPBE": 43.6, "LAK": 49.7}, "the methods' range, as % of their mean": 13, "that resistivity from the small cell, in r²SCAN": {"relaxed": 43.9}, "the relaxed defect, in r²SCAN": {"nearest atoms' distances from it, Å (and those of their sites in the perfect crystal)": ["2 Al at 2.21 (1.79)", "1 Rh at 2.23 (1.12)", "2 Rh at 2.54 (2.33)"], "largest move of a host atom, Å": 1.12, "swelling of the crystal at a fixed number of sites, Å³, from the stress": 29.3, "Bader charge, e": -1.71, "host atoms' median Bader charges, e": {"Rh": -2.14, "Al": 2.15}}, "search": {"starts": 4, "of which ended in this form": 4}, "doubts": ["Some of these results are doubtful; see the notes after them."], "notes_on_the_results": {"doubts": ["A host atom has moved 1.12 Å from its site, so the name says only how the defect began, and the method is less reliable for it.", "Its r²SCAN energy of formation is about 0.8 eV lower than in the small cell, and so may not have converged."]}}, {"defect": "Al begun between the sites, with a host atom displaced", "the added resistivity in the dilute limit, in µΩ·cm per at.%, as a mean over directions": {"r²SCAN": 27.1, "PBEsol": 27.3, "RPBE": 27.4, "LAK": 27.2}, "the methods' range, as % of their mean": 1, "that resistivity from the small cell, in r²SCAN": {"relaxed": 27.3}, "the relaxed defect, in r²SCAN": {"nearest atoms' distances from it, Å (and those of their sites in the perfect crystal)": ["2 Rh at 2.21 (1.79)", "1 Al at 2.22 (1.11)", "2 Al at 2.48 (2.33)", "4 Rh at 2.69 (2.81)"], "largest move of a host atom, Å": 1.11, "swelling of the crystal at a fixed number of sites, Å³, from the stress": 27.7}, "search": {"starts": 4, "of which ended in this form": 4}, "doubts": ["Some of these results are doubtful; see the notes after them."], "notes_on_the_results": {"doubts": ["A host atom has moved 1.11 Å from its site, so the name says only how the defect began, and the method is less reliable for it.", "Its r²SCAN energy of formation is about 0.9 eV lower than in the small cell, and so may not have converged."]}}, {"defect": "a vacancy on the Rh site", "the added resistivity in the dilute limit, in µΩ·cm per at.%, as a mean over directions": {"r²SCAN": 5.18, "PBEsol": 5.11, "RPBE": 4.85, "LAK": 5.35}, "the methods' range, as % of their mean": 10, "that resistivity from the small cell, in r²SCAN": {"relaxed": 6.9, "with the host's atoms left on their sites": 13.5}, "the relaxed defect, in r²SCAN": {"nearest atoms' distances from the empty site, Å (and those of their sites in the perfect crystal)": ["8 Al at 2.47 (2.58)", "6 Rh at 3.01 (2.98)"], "largest move of a host atom, Å": 0.11, "swelling of the crystal at a fixed number of sites, Å³, from the stress": -4.6}, "search": {"starts": 1}, "doubts": ["Some of these results are doubtful; see the notes after them."], "notes_on_the_results": {"doubts": ["The small cell's value is 33% higher, so the large one's may not have converged."]}}, {"defect": "a vacancy on the Al site", "the added resistivity in the dilute limit, in µΩ·cm per at.%, as a mean over directions": {"r²SCAN": 4.87, "PBEsol": 4.65, "RPBE": 4.57, "LAK": 5.15}, "the methods' range, as % of their mean": 12, "that resistivity from the small cell, in r²SCAN": {"relaxed": 6.37, "with the host's atoms left on their sites": 8.43}, "the relaxed defect, in r²SCAN": {"nearest atoms' distances from the empty site, Å (and those of their sites in the perfect crystal)": ["8 Rh at 2.59 (2.58)", "6 Al at 2.92 (2.98)"], "largest move of a host atom, Å": 0.06, "swelling of the crystal at a fixed number of sites, Å³, from the stress": -6.7}, "search": {"starts": 1}, "doubts": ["Some of these results are doubtful; see the notes after them."], "notes_on_the_results": {"doubts": ["The small cell's value is 31% higher, so the large one's may not have converged."]}}, {"defect": "Rh on the Al site", "the added resistivity in the dilute limit, in µΩ·cm per at.%, as a mean over directions": {"r²SCAN": 19.8, "PBEsol": 19.4, "RPBE": 19.0, "LAK": 20.4}, "the methods' range, as % of their mean": 7, "that resistivity from the small cell, in r²SCAN": {"relaxed": 22.8, "with the host's atoms left on their sites": 26.7}, "the relaxed defect, in r²SCAN": {"nearest atoms' distances from it, Å (and those of their sites in the perfect crystal)": ["8 Rh at 2.65 (2.58)", "6 Al at 2.91 (2.98)"], "largest move of a host atom, Å": 0.07, "swelling of the crystal at a fixed number of sites, Å³, from the stress": 2.6, "Bader charge, e": -0.4, "host atoms' median Bader charges, e": {"Rh": -2.14, "Al": 2.15}}, "search": {"starts": 1}, "doubts": ["Some of these results are doubtful; see the notes after them."], "notes_on_the_results": {"doubts": ["The small cell's value is 15% higher, so the large one's may not have converged."]}}, {"defect": "Al on the Rh site", "the added resistivity in the dilute limit, in µΩ·cm per at.%, as a mean over directions": {"r²SCAN": 16.4, "PBEsol": 17.7, "RPBE": 20.2, "LAK": 16.6}, "the methods' range, as % of their mean": 21, "that resistivity from the small cell, in r²SCAN": {"relaxed": 16.4, "with the host's atoms left on their sites": 24.3}, "the relaxed defect, in r²SCAN": {"nearest atoms' distances from it, Å (and those of their sites in the perfect crystal)": ["8 Al at 2.65 (2.58)", "6 Rh at 2.93 (2.98)"], "largest move of a host atom, Å": 0.07, "swelling of the crystal at a fixed number of sites, Å³, from the stress": 4.1, "Bader charge, e": 0.87, "host atoms' median Bader charges, e": {"Rh": -2.14, "Al": 2.14}}, "search": {"starts": 1}}], "off its composition": {"about": "The host's chemical potentials are those of dilute vacancies and antisites (and of any self-interstitials that were calculated) at a low temperature. An excess is held by the commonest of them, as long as that has under 2% of its sites at 400 °C. Near that limit, or near a switch, several defects share it. In our tests the given value was then up to 45% off at that limit, and up to severalfold or more at a switch. No second phase is allowed for, so a real compound may not get that far off its composition.", "energies of formation at the exact composition, eV": {"Rh begun between the sites, with a host atom displaced": {"r²SCAN": 7.75, "PBEsol": 7.49, "RPBE": 6.92}, "Al begun between the sites, with a host atom displaced": {"r²SCAN": 8.21, "PBEsol": 8.06, "RPBE": 7.33}, "a vacancy on the Rh site": {"r²SCAN": 0.82, "PBEsol": 0.92, "RPBE": 0.76}, "a vacancy on the Al site": {"r²SCAN": 0.82, "PBEsol": 0.92, "RPBE": 0.76}, "Rh on the Al site": {"r²SCAN": 2.56, "PBEsol": 2.29, "RPBE": 2.3}, "Al on the Rh site": {"r²SCAN": 3.05, "PBEsol": 3.1, "RPBE": 2.79}}, "an excess of Rh": {"is held by": {"r²SCAN": "a vacancy on the Al site", "PBEsol": "a vacancy on the Al site", "RPBE": "a vacancy on the Al site"}, "added resistivity in the dilute limit, µΩ·cm for each at.% more Rh": {"r²SCAN": 9.74, "PBEsol": 9.3, "RPBE": 9.14}}, "an excess of Al": {"is held by": {"r²SCAN": "a vacancy on the Rh site", "PBEsol": "a vacancy on the Rh site", "RPBE": "a vacancy on the Rh site"}, "added resistivity in the dilute limit, µΩ·cm for each at.% more Al": {"r²SCAN": 10.4, "PBEsol": 10.2, "RPBE": 9.7}}}, "series": ["The resistivity of compounds for wiring that are off their composition", "The resistivity of self-interstitials in conductors for wiring", "The resistivity of vacancies in conductors for wiring", "The resistivity of antisites in conductors for wiring"], "structures, in r²SCAN": {"crystal": {"primitive vectors, Å": [[2.979, 0.0, 0.0], [0.0, 2.979, 0.0], [0.0, 0.0, 2.979]], "atoms, Å": ["Rh 0 0 0", "Al 1.4895 1.4895 1.4895"], "supercell, in primitive vectors": [[3, 3, 3], [-3, 3, -3], [-3, 3, 3]]}, "Rh begun between the sites, with a host atom displaced": {"place in the crystal, Å": [0.0, 0.79, 2.188], "nearest atoms, from there": ["Rh 0 0 0", "Al 1.842 0.858 -0.858", "Al -1.842 0.858 -0.858", "Rh 0 -1.579 1.579", "Rh 0 -0.827 -2.397", "Rh 0 2.397 0.827", "Al 1.448 0.674 2.253", "Al -1.448 -2.253 -0.674", "Al -1.448 0.674 2.253", "Al 1.448 -2.253 -0.674", "Rh 0 2.163 -2.163", "Rh 3.008 -0.79 0.79", "Rh -3.008 -0.79 0.79", "Rh 3.014 -0.809 -2.226", "Rh -3.014 2.226 0.809", "Rh 3.014 2.226 0.809", "Rh -3.014 -0.809 -2.226", "Al -1.842 -2.438 2.438", "Al 1.842 -2.438 2.438", "Rh 0 -0.752 3.976", "Rh 0 -3.976 0.752", "Al 1.497 0.702 -3.718", "Al -1.497 3.718 -0.702", "Al 1.497 3.718 -0.702", "Al -1.497 0.702 -3.718", "Rh 0 2.197 3.776", "Rh 0 -3.776 -2.197"]}, "Al begun between the sites, with a host atom displaced": {"place in the crystal, Å": [0.705, 0.705, 1.489], "nearest atoms, from there": ["Al 0 0 0", "Rh -0.831 -0.831 1.871", "Rh -0.831 -0.831 -1.871", "Al 1.569 1.569 0", "Al 0.788 -2.353 0", "Al -2.353 0.788 0", "Rh 2.18 -0.611 1.453", "Rh 2.18 -0.611 -1.453", "Rh -0.611 2.18 -1.453", "Rh -0.611 2.18 1.453", "Al -2.125 -2.125 0", "Al 0.784 0.784 3.076", "Al 0.784 0.784 -3.076", "Al -2.217 0.81 3.041", "Al 0.81 -2.217 3.041", "Al 0.81 -2.217 -3.041", "Al -2.217 0.81 -3.041", "Rh 2.4 2.4 -1.872", "Rh 2.4 2.4 1.872", "Al 3.922 0.78 0", "Al 0.78 3.922 0", "Rh -3.714 -0.714 1.517", "Rh -0.714 -3.714 -1.517", "Rh -0.714 -3.714 1.517", "Rh -3.714 -0.714 -1.517", "Al 3.722 -2.153 0", "Al -2.153 3.722 0"]}, "a vacancy on the Rh site": {"place in the crystal, Å": [0.0, 0.0, 0.0], "nearest atoms, from there": ["Al 1.428 1.428 -1.428", "Al -1.428 -1.428 1.428", "Al 1.428 1.428 1.428", "Al 1.428 -1.428 1.428", "Al 1.428 -1.428 -1.428", "Al -1.428 -1.428 -1.428", "Al -1.428 1.428 -1.428", "Al -1.428 1.428 1.428", "Rh 0 0 3.014", "Rh 0 0 -3.014", "Rh 3.014 0 0", "Rh 0 3.014 0", "Rh 0 -3.014 0", "Rh -3.014 0 0", "Rh 2.97 -2.97 0", "Rh 0 2.97 -2.97", "Rh 2.97 0 2.97", "Rh 2.97 0 -2.97", "Rh 2.97 2.97 0", "Rh -2.97 2.97 0", "Rh -2.97 -2.97 0", "Rh -2.97 0 2.97", "Rh 0 2.97 2.97", "Rh 0 -2.97 2.97", "Rh 0 -2.97 -2.97", "Rh -2.97 0 -2.97"]}, "a vacancy on the Al site": {"place in the crystal, Å": [1.489, 1.489, 1.489], "nearest atoms, from there": ["Rh -1.495 -1.495 1.495", "Rh 1.495 -1.495 1.495", "Rh 1.495 -1.495 -1.495", "Rh 1.495 1.495 -1.495", "Rh -1.495 -1.495 -1.495", "Rh -1.495 1.495 -1.495", "Rh -1.495 1.495 1.495", "Rh 1.495 1.495 1.495", "Al 0 0 2.92", "Al 0 0 -2.92", "Al 2.92 0 0", "Al 0 2.92 0", "Al 0 -2.92 0", "Al -2.92 0 0", "Al 2.965 -2.965 0", "Al 0 2.965 -2.965", "Al 2.965 0 2.965", "Al 2.965 0 -2.965", "Al 2.965 2.965 0", "Al -2.965 2.965 0", "Al -2.965 -2.965 0", "Al -2.965 0 2.965", "Al 0 2.965 2.965", "Al 0 -2.965 2.965", "Al 0 -2.965 -2.965", "Al -2.965 0 -2.965"]}, "Rh on the Al site": {"place in the crystal, Å": [1.489, 1.489, 1.489], "nearest atoms, from there": ["Rh 0 0 0", "Rh -1.531 -1.531 1.531", "Rh 1.531 -1.531 1.531", "Rh 1.531 -1.531 -1.531", "Rh 1.531 1.531 -1.531", "Rh -1.531 -1.531 -1.531", "Rh -1.531 1.531 -1.531", "Rh -1.531 1.531 1.531", "Rh 1.531 1.531 1.531", "Al 0 0 2.915", "Al 0 0 -2.915", "Al 2.915 0 0", "Al 0 2.915 0", "Al 0 -2.915 0", "Al -2.915 0 0", "Al 2.984 -2.984 0", "Al 0 2.984 -2.984", "Al 2.984 0 2.984", "Al 2.984 0 -2.984", "Al 2.984 2.984 0", "Al -2.984 2.984 0", "Al -2.984 -2.984 0", "Al -2.984 0 2.984", "Al 0 2.984 2.984", "Al 0 -2.984 2.984", "Al 0 -2.984 -2.984", "Al -2.984 0 -2.984"]}, "Al on the Rh site": {"place in the crystal, Å": [0.0, 0.0, 0.0], "nearest atoms, from there": ["Al 0 0 0", "Al 1.53 1.53 -1.53", "Al -1.53 -1.53 1.53", "Al 1.53 1.53 1.53", "Al 1.53 -1.53 1.53", "Al 1.53 -1.53 -1.53", "Al -1.53 -1.53 -1.53", "Al -1.53 1.53 -1.53", "Al -1.53 1.53 1.53", "Rh 0 0 2.93", "Rh 0 0 -2.93", "Rh 2.93 0 0", "Rh 0 2.93 0", "Rh 0 -2.93 0", "Rh -2.93 0 0", "Rh 2.986 -2.986 0", "Rh 0 2.986 -2.986", "Rh 2.986 0 2.986", "Rh 2.986 0 -2.986", "Rh 2.986 2.986 0", "Rh -2.986 2.986 0", "Rh -2.986 -2.986 0", "Rh -2.986 0 2.986", "Rh 0 2.986 2.986", "Rh 0 -2.986 2.986", "Rh 0 -2.986 -2.986", "Rh -2.986 0 -2.986"]}}, "run_times": ["r²SCAN relaxation of the perfect crystal (2 atoms): 7 s on 8 vCPUs (AMD EPYC).", "r²SCAN relaxations from several starts, without symmetry, in the DFT code, 6 runs (63 to 65 atoms): 219 to 582 s each on 16 vCPUs (AMD EPYC).", "r²SCAN search for lower electronic states in the DFT code, 6 runs (63 to 65 atoms): 148 to 290 s each on 16 vCPUs (AMD EPYC).", "PBEsol stresses of the perfect crystal, for its volume, in the DFT code (2 atoms): 11 s on 8 vCPUs (AMD EPYC).", "PBEsol search for lower electronic states in the DFT code, 6 runs (63 to 65 atoms): 49 to 112 s each on 16 vCPUs (AMD EPYC).", "RPBE stresses of the perfect crystal, for its volume, in the DFT code (2 atoms): 11 s on 8 vCPUs (AMD EPYC).", "RPBE search for lower electronic states in the DFT code, 6 runs (63 to 65 atoms): 56 to 142 s each on 16 vCPUs (AMD EPYC).", "r²SCAN relaxation, 6 runs (215 to 217 atoms): 56 to 273 s each on 16 vCPUs (AMD EPYC).", "r²SCAN residual resistivity in the DFT code, in which at least one calculation stopped for want of memory, 2 runs: 408 to 474 s each on 16 vCPUs (AMD EPYC).", "r²SCAN residual resistivity in the DFT code, 2 runs (217 atoms): 32 to 33 s each on one H200.", "PBEsol residual resistivity in the DFT code, 5 runs (215 to 217 atoms): 151 to 421 s each on 16 vCPUs (AMD EPYC).", "RPBE residual resistivity in the DFT code, in which at least one calculation stopped for want of memory, 2 runs: 336 to 345 s each on 16 vCPUs (AMD EPYC).", "RPBE residual resistivity in the DFT code, 2 runs (217 atoms): 27 to 30 s each on one H200.", "LAK stresses of the perfect crystal, for its volume, in the DFT code (2 atoms): 11 s on 8 vCPUs (AMD EPYC).", "LAK residual resistivity in the DFT code, in which at least one calculation stopped for want of memory, 2 runs: 274 to 309 s each on 16 vCPUs (AMD EPYC).", "LAK residual resistivity in the DFT code, 2 runs (217 atoms): 35 s each on one H200.", "r²SCAN residual resistivity in the DFT code, 14 runs (63 to 216 atoms): 22 to 287 s each on 16 vCPUs (AMD EPYC).", "r²SCAN single point on the perfect supercell in the DFT code, 2 runs (64 to 216 atoms): 6 to 29 s each on 16 vCPUs (AMD EPYC).", "PBEsol single point on the perfect supercell in the DFT code (216 atoms): 36 s on 16 vCPUs (AMD EPYC).", "RPBE single point on the perfect supercell in the DFT code (216 atoms): 29 s on 16 vCPUs (AMD EPYC).", "r²SCAN stresses of the perfect crystal, for its volume, in the DFT code (2 atoms): 8 s on 8 vCPUs (AMD EPYC).", "PBEsol residual resistivity in the DFT code, in which at least one calculation stopped for want of memory: 265 s on 16 vCPUs (AMD EPYC).", "PBEsol residual resistivity in the DFT code (217 atoms): 24 s on one H200.", "RPBE residual resistivity in the DFT code, 4 runs (215 to 216 atoms): 169 to 191 s each on 16 vCPUs (AMD EPYC).", "LAK residual resistivity in the DFT code, 4 runs (215 to 216 atoms): 186 to 369 s each on 16 vCPUs (AMD EPYC)."]}